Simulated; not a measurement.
{"formula": "CaNi4Ir", "space_group": "Cmmm", "property": "plasma frequency and Fermi velocity", "method": {"name": "r²SCAN", "program": "The DFT code and BoltzTraP2 26.3.1", "known_error": "In our tests on 28 metals, its plasma frequencies missed the measured ones by 13% in the median and were mostly too high, most of all in the magnets Fe and FeSn, at 1.7 and 2.6 times the measured."}, "notes": ["BoltzTraP2 interpolated the bands from 2708 irreducible k-points. The sums over the Fermi surface are at 300 K, without spin–orbit coupling. The plasma frequency is Drude's, unscreened. All electrons are taken to have one mean free path λ, which isn't calculated. Correlations that make electrons heavier are left out.", "These are the figures of the magnetic order that is given, and can change much with that order.", "The remaining notes are on the crystal's structure and ground state.", "r²SCAN can give a metal moments that are too large, or that the real one lacks, and can choose the wrong order."], "values": {"plasma_frequency_eV": 3.82, "rms_fermi_velocity_1e5_m_per_s": 2.88, "resistivity_times_mean_free_path_1e-16_ohm_m2": 10.8, "lowest_plasma_frequency_eV": 3.27, "highest_plasma_frequency_eV": 4.3, "resistivity_times_mean_free_path_along_best_axis_1e-16_ohm_m2": 9.62, "resistivity_times_mean_free_path_along_worst_axis_1e-16_ohm_m2": 14.3, "spin_polarisation_of_current_percent": -12}, "structure": {"cell": {"a": 4.909, "b": 8.745, "c": 3.953}, "sites": [["Ca", "2a", 0, 0, 0], ["Ni", "4f", 0.25, 0.25, 0.5], ["Ni", "4i", 0, 0.3291, 0], ["Ir", "2c", 0.5, 0, 0.5]], "relaxed_in": "r²SCAN", "starting_structure": "a calculated one, made by putting other elements into a structure from the Materials Project or the Crystallography Open Database and relaxing it with the learned potential PET-OMat"}, "ground_state": {"method": "r²SCAN", "program": "dft", "energy_above_hull_meV_per_atom": 76, "magnetic_order": "ferromagnetic"}, "notes_on_the_results": {"notes": ["The plasma frequency is 4.30 eV along b, 3.81 along c and 3.27 along a, with a root mean square of 3.82.", "The resistivity times λ is 9.62 × 10⁻¹⁶ Ω m² along c, 9.64 along b and 14.3 along a, with a harmonic mean of 10.8.", "The mean plasma frequency is 2.53 eV for the majority spin and 2.86 eV for the minority spin, which add in squares. In these sums the two spins have 0.27 and 0.68 states per eV and atom, with root-mean-square velocities of 3.56 and 2.55 × 10⁵ m/s. With one relaxation time, the current's spin polarisation is 12%, in favour of the minority spin."]}, "run_times": {"this_property": ["r²SCAN single point with band energies, 11 runs (6 atoms, 1,100 k-points, spin-polarised): from 15 s (bands at 150 k-points) to 24 s (bands at 677 k-points) on 16 vCPUs (AMD EPYC), summing to 3.7 min.", "BoltzTraP2, band interpolation and Boltzmann transport, 4 runs (6 atoms, 12 bands): from 8 s (150 irreducible k-points) to 57 s (2,708 irreducible k-points) on 4 vCPUs (AMD EPYC), summing to 88 s.", "Together these used 65 vCPU-minutes."]}}